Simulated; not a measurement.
{"property": "binding of a point defect to a dislocation", "host": "InP", "host_structure": "zinc-blende", "dislocation": "90° Shockley partial", "burgers_vector": "1/6⟨112⟩, 2.41 Å long", "line": "⟨110⟩", "glide_plane": "{111}", "core": "P core", "form": "glide set, with the double-period reconstruction", "defect": "N in place of P", "series": ["Substitutes for P, and its vacancy, at the 90° Shockley partial (P core; double period) in InP, by defect", "N in place of P at the dislocations of InP, by dislocation"], "definition": "The defect's energy in the perfect crystal less that at its best place found at the core, each over the same cell without it, so that a positive value means attraction. The defect is defined by the atoms added and removed, and may take any shape. The main value has the Fermi level at the middle of each method's own gap, and on each side the charge that HSE06 makes stable there, among those found. The cores' own bands keep their filling.", "cell": "A periodic cell of 576 atoms, 16.7 Å long along the line, has two straight dislocations of opposite sign, joined by a ribbon of intrinsic stacking fault. Each lies 20 Å from the nearest other, and the cell was strained to cancel its mean stress, except along the line. The two cores are chemically unlike, and can carry opposite charges, which shifts each one's electrostatic potential. One dislocation takes the defect.", "method": "Plane-wave PAW DFT in our DFT code, at 0 K, with no vibrations or spin–orbit coupling. Every run has a cutoff of 330 eV (the middle of its fade, and below the program's default for many elements) and Gaussian smearing of 0.01 eV. r²SCAN relaxed the structures, at its own lattice. The values in HSE06 and a dielectric-dependent r²SCAN hybrid (10.3% exact exchange, which is 1/ε∞ in r²SCAN) are single points on those. Each supercell's energy follows our DFT code's search for lower electronic states, magnetic ones included. The reference is a perfect supercell of 576 atoms with the same length along the line. Forces are under 0.02 eV/Å, at the k-point (¼, ¼, ¼). Charged cells have Kumagai and Oba's correction, with r²SCAN's static permittivity (a mean of 12.7), and the two cells are aligned by the potential at the atoms farthest from the cores. A charge counts only where our own test finds its carriers bound to the defect, and not spread through the cell or along a core. A carrier that only a hybrid's own relaxation would trap is missed.", "search": "At the core the learned potential PET-MAD made 66 relaxations, from unlike sites and from random leaps. At each charge of the main search another learned potential relaxed 46 starts. DFT relaxed 18 structures: the lowest of those and some sites picked for their strain or bonding, and at other charges its own lowest and some with a bond opened. The perfect crystal was searched likewise, with 5 in DFT.", "known_errors": "This kind of calculation missed its small check against measurements. In Si, r²SCAN binds neutral O 44% and neutral B 90% more strongly than measured, and neutral Au 53% more weakly, though measurements average over sites. A weaker check of sites, mostly against images of nitride alloys, passed with 9 of 10: in eight cases in GaN, AlN and diamond (four from one experiment) r²SCAN puts the solute on the observed side of the core, as its size alone would, and in GaN it picks the dislocation that gathers more Al, but not the one that gathers more Mg. Binding energies in other hosts, and the charge levels, are unchecked. In 15 repeats, a cell with 1.8 times the atoms changed r²SCAN's binding by 0.025 eV (3%) on average, and by up to 0.08 eV (20%) for a charged dopant in GaAs. In 5, a longer line changed it by 0.016 eV (1%) on average. In 29 random cases, two searches from different seeds, one twice as wide and neither with exchanges of atoms, gave main values within 0.05 eV in 25. For a vacancy and an interstitial in SiC they differed by 0.6 and 0.7 eV (19 and 66%). In 6 cases the energy at some charge differed by over 0.1 eV, so the other charges and the levels are less sure. On 67 bindings in 14 semiconductors, r²SCAN in VASP differed by 0.024 eV (2%) on average, and at most by 0.18 eV (43%), for Cu in InP. That leaves out five in which VASP ended in another spin state, and those in which it gave no value. In 58 tests of r²SCAN, PBEsol and RPBE on small cells, these settings gave forces within 0.5% of those at 600 eV with the default cores.", "charge": {"at_the_core": 0, "in_the_perfect_crystal": 0}, "binding_energy_eV": {"r²SCAN": 0.68, "HSE06": 0.72, "dielectric-dependent r²SCAN hybrid": 0.72}, "agreement": "All find attraction. They span 0.04 eV, or 6% of their mean size.", "by_charge": {"+2": {"r²SCAN at the core": "changes the other dislocation's bonds, probably by passing carriers to it", "r²SCAN in the perfect crystal": "leaves holes in a band"}, "0": {"r²SCAN at the core": "4 In at 2.19–2.22 Å, 0.0 μB", "r²SCAN in the perfect crystal": "4 In at 2.25 Å, 0.0 μB", "binding_eV": {"r²SCAN": 0.68, "HSE06": 0.72}}, "−1": {"r²SCAN at the core": "not calculated", "r²SCAN in the perfect crystal": "4 In at 2.24 Å, 0.9 μB, and metastable, as freeing carriers to a band gains 0.40 eV"}, "−2": {"r²SCAN at the core": "3 In at 2.07–2.09 Å, 0.0 μB, but not stable while the clean core is neutral, so the core itself may hold these carriers", "r²SCAN in the perfect crystal": "leaves electrons in a band"}}, "charge_levels": {"about": "Transitions between the charges that count, in eV above the perfect crystal's valence edge, so with no shallow, hydrogen-like ones. HSE06 has only the charges that r²SCAN makes stable in or near its gap, at the core or in the crystal. The core's are given only within the window in which the clean core stays neutral, as judged by the clean array's bands and by opening a bond to trap two carriers. Here it's narrowed by a deeper trap, which separate runs found by relaxing a guest's charged form without the guest.", "r²SCAN": {"crystal's_gap": 1.03, "in_the_perfect_crystal": "none found", "window": [0.49, 0.97], "at_the_core": "none found", "binding_eV_with_the_Fermi_level_at_the_window's_ends": [0.68, 0.68]}, "HSE06": {"crystal's_gap": 1.36, "in_the_perfect_crystal": "none found", "window": [0.55, 1.23], "at_the_core": "none found", "binding_eV_with_the_Fermi_level_at_the_window's_ends": [0.72, 0.72]}}, "by_place": {"about": "r²SCAN's binding at each unlike place that it relaxed, with the charge 0 there and in the perfect crystal. It leaves out 1 where the defect didn't hold that charge or the other dislocation changed, which may be lower.", "columns": ["x from the core's middle (Å)", "y", "the clean site's volume (% over the crystal's)", "nearest atoms", "binding (eV)"], "rows": [[-2.3, -3.5, -5.9, "4 In at 2.19–2.22 Å", 0.68], [1.2, -3.5, -5.2, "4 In at 2.20–2.24 Å", 0.51], [1.2, -3.5, -4.5, "4 In at 2.20–2.25 Å", 0.38], [-9.6, 10.3, 0.1, "4 In at 2.25 Å", -0.01, "between the dislocations"], [0.3, 3.4, 5.4, "4 In at 2.26–2.33 Å", -0.41], [1.0, -0.2, -5.8, "1 P + 1 In at 1.80–2.26 Å", -0.44]]}, "structures_in_r²SCAN": {"about": "Of the main states. Atoms are given in Å from the guest, with z along the line, and at the core y normal to {111}. The crystal's nearest neighbours are 2.56 Å apart. A Löwdin charge depends on its basis, and suits only a comparison of the two places.", "clean_core": {"period_ang": 8.35, "in_8.35_ang_of_line": {"rings_of_3_4_5_or_7_atoms": {"5": 4, "7": 8}, "atoms_without_their_four_usual_neighbours": {"P bonded to 3 In and 1 P": 4}}, "shortest_and_longest_bonds_ang": {"In–P": [2.49, 2.71], "P–P": [2.24, 2.24]}, "least_and_greatest_bond_angle_deg": [92, 133]}, "at_the_core": {"ang_from_the_core's_middle": 4.2, "side": "the extra half-plane's (compressed)", "clean_site's_Voronoi_volume_percent_over_the_crystal's": -5.9, "clean_site's_neighbours": {"In": 4}, "electron's_potential_energy_at_the_clean_site_over_the_far_atoms'_eV": 0.02, "nearest_atoms": "4 In at 2.19–2.22 Å", "ang_off_its_site": 0.08, "host_atoms_that_moved_over_0.3_bonds": 0, "Lowdin_charge_e": -0.83, "moment_added_to_the_cell_muB": 0.0, "atoms": ["N 0.00 0.00 0.00", "In 2.03 0.78 0.23", "In -1.00 0.78 1.81", "In -0.02 -2.21 -0.02", "In -0.90 0.83 -1.84", "P -0.52 3.31 1.70", "P 1.56 3.31 0.89", "P 3.42 0.01 -1.79", "P -3.36 0.14 -2.08", "P -3.42 0.10 2.00", "P 1.14 -3.23 2.03", "P -2.36 -3.23 -0.03", "P 1.13 -3.25 -2.06", "P 0.09 0.16 4.07", "P -0.60 3.42 -2.16", "P 3.44 0.03 2.21", "P 0.09 0.15 -4.11"]}, "in_the_perfect_crystal": {"nearest_atoms": "4 In at 2.25 Å", "ang_off_its_site": 0.0, "host_atoms_that_moved_over_0.3_bonds": 0, "Lowdin_charge_e": -0.81, "moment_added_to_the_cell_muB": 0.0, "relaxation_volume_from_the_cell's_pressure_ang3": -25.2, "atoms": ["N 0.00 0.00 0.00", "In 0.00 -2.25 0.00", "In 2.12 0.75 0.00", "In -1.06 0.75 1.84", "In -1.06 0.75 -1.84", "P -1.18 3.33 -2.04", "P -1.18 3.33 2.04", "P 1.18 -3.33 -2.04", "P -3.53 0.00 -2.04", "P -3.53 0.00 2.04", "P 3.53 0.00 -2.04", "P 3.53 0.00 2.04", "P 1.18 -3.33 2.04", "P 2.36 3.33 0.00", "P -2.35 -3.33 0.00", "P 0.00 0.00 4.09", "P 0.00 0.00 -4.09"]}}, "run_times": ["r²SCAN relaxation of the host alone in the dipole's cell, with a search for lower electronic states, in our DFT code (576 atoms): 53 s on one H100.", "a search of a defect's sites and shapes, with the learned potential PET-MAD, 2 runs (576 atoms): 278 to 343 s each on 16 vCPUs (AMD EPYC).", "r²SCAN relaxation of the defect in the dipole's cell, with a search for lower electronic states, in our DFT code, 18 runs (576 atoms): 49 to 661 s each on one H100.", "relaxations with a learned potential, and not DFT, 7 runs (576 atoms): 3 to 10 s each on one shared H100.", "r²SCAN relaxation of the host after the guest has left, in the dipole's cell, with a search for lower electronic states, in our DFT code (576 atoms): 81 s on one H100.", "HSE06 single point of the defect in the dipole's cell, with a search for lower electronic states, in our DFT code, 2 runs (576 atoms): 127 to 133 s each on one H100.", "HSE06 single point of the host alone in the dipole's cell, with a search for lower electronic states, in our DFT code (576 atoms): 114 s on one H100.", "r²SCAN relaxation of carriers that the clean core traps, in the dipole's cell, with a search for lower electronic states, in our DFT code (576 atoms): 789 s on one H100.", "r²SCAN relaxation of carriers that the clean core traps, in the dipole's cell, with a search for lower electronic states, in our DFT code (576 atoms): 63 s on one H200.", "HSE06 single point of carriers that the clean core traps, in the dipole's cell, with a search for lower electronic states, in our DFT code (576 atoms): 121 s on one H100.", "dielectric-dependent r²SCAN hybrid single point of the defect in the dipole's cell, with a search for lower electronic states, in our DFT code (576 atoms): 161 s on one H100.", "dielectric-dependent r²SCAN hybrid single point of the host alone in the dipole's cell, with a search for lower electronic states, in our DFT code (576 atoms): 139 s on one H200.", "r²SCAN relaxation of the host alone in the perfect supercell, with a search for lower electronic states, in our DFT code (576 atoms): 46 s on one H100.", "r²SCAN relaxation of the defect in the perfect supercell, with a search for lower electronic states, in our DFT code, 5 runs (576 atoms): 49 to 78 s each on one H100.", "HSE06 single point of the defect in the perfect supercell, with a search for lower electronic states, in our DFT code (576 atoms): 132 s on one H100.", "HSE06 single point of the host alone in the perfect supercell, with a search for lower electronic states, in our DFT code (576 atoms): 111 s on one H200.", "dielectric-dependent r²SCAN hybrid single point of the defect in the perfect supercell, with a search for lower electronic states, in our DFT code (576 atoms): 168 s on one H100.", "dielectric-dependent r²SCAN hybrid single point of the host alone in the perfect supercell, with a search for lower electronic states, in our DFT code (576 atoms): 148 s on one H200."]}